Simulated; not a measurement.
{"formula": "Y5SnS4", "space_group": "I4/m", "property": "relaxed structure and formation energy", "method": {"name": "r²SCAN", "program": "dft", "known_error": "On compounds other than oxides and halides in our tests, it missed measured formation enthalpies by 0.06 eV per atom and volumes by 1.6% on average. Its competing phases and elements may have used any of our builds. Put on one zero, their energies agreed within 0.13 meV per atom in nine of ten, but about one magnetic run in fifty ended in another state."}, "notes": ["A learned potential took the relaxation's first steps, and DFT finished it. No distortion of lower symmetry was looked for, except any that an order of spins or orbitals brings, so the crystal may be unstable against one.", "The values with spin–orbit coupling rest on a further run, with no atom moved. All the others leave it out.", "The hull is built from a list of measured and predicted phases of these elements, in the same method. Most of those were relaxed by a learned potential and then loosely by DFT, which in a few left the potential's cell as it was.", "In our tests the cohesive energies of 22 transition metals missed by 0.4 eV per atom on average, and a compound carries its elements' errors in proportion.", "The states at the Fermi level are averaged over about 0.1 eV.", "A label such as Y1 counts that element's sites, in the structure's order.", "The formation energy is relative to hcp Y (ferromagnetic in r²SCAN, unlike the real metal; the moments lower that metal by about 40 meV per Y atom), grey Sn and orthorhombic S₈.", "Our list of phases has no other structure of this formula, so none was compared."], "values": {"formation_energy_eV_per_atom": -1.958, "energy_above_hull_meV_per_atom": 49, "cohesive_energy_eV_per_atom": 5.53, "band_gap_eV": 0.0, "states_at_fermi_level_per_eV_per_atom": 0.35, "unenhanced_sommerfeld_coefficient_mJ_per_K2_per_mol_of_atoms": 0.83, "density_g_per_cm3": 4.99, "volume_Å3_per_atom": 23.03, "magnetic_order": "none", "formation_energy_with_spin_orbit_eV_per_atom": -1.959, "band_gap_with_spin_orbit_eV": 0.0, "states_at_fermi_level_with_spin_orbit_per_eV_per_atom": 0.35, "dimensions_of_bonding": 3, "is_polar": false, "nearest_neighbours_Å": {"Y–S": 2.77, "Y–Sn": 2.85}, "neighbours": {"Y1": "2 Sn at 2.85 Å and 4 S at 2.86 Å", "Y2": "5 S at 2.77 to 2.85 Å and 1 Sn at 2.94 Å", "Sn": "6 Y (2 at 2.85 and 4 at 2.94 Å) [octahedron]", "S": "6 Y at 2.77 to 2.86 Å"}, "shortest_distances_of_other_pairs_Å": {"Y–Y": 3.89}, "lowest_mixture_of_other_formulas": [{"formula": "Y7S8", "space_group": "Fm-3m", "share_of_atoms": 0.5, "formation_energy_eV_per_atom": -2.345, "structure_is_by_analogy": true}, {"formula": "Y5Sn3S", "space_group": "P6_3/mcm", "share_of_atoms": 0.3, "formation_energy_eV_per_atom": -1.273, "structure_is_by_analogy": true}, {"formula": "YS", "space_group": "Fm-3m", "share_of_atoms": 0.2, "formation_energy_eV_per_atom": -2.264, "structure_is_from": "the Materials Project"}], "energy_above_that_mixture_meV_per_atom": 49}, "structure": {"cell": {"a": 8.984, "c": 5.707}, "sites": [["Y", "2a", 0, 0, 0], ["Y", "8h", 0.1899, 0.396, 0], ["Sn", "2b", 0, 0, 0.5], ["S", "8h", 0.1033, 0.6985, 0]], "relaxed_in": "r²SCAN", "before_relaxation": {"source": "a calculated one from the Alexandria database", "space_group": "I4/m", "cell": {"a": 9.001, "c": 5.715}, "sites": [["Y", "2a", 0, 0, 0], ["Y", "8h", 0.1881, 0.3963, 0], ["Sn", "2b", 0, 0, 0.5], ["S", "8h", 0.1044, 0.699, 0]]}}, "notes_on_the_results": {"notes": ["Through its 4 S, Y1 shares edges with 4 Y, and corners with 12 Y (Y–S–Y 92 to 177°). Through its 5 S, Y2 shares edges with 8 Y, and corners with 9 Y (Y–S–Y 92 to 177°). That count leaves out Sn.", "No lower state came from starting with parallel spins."]}, "run_times": {"relaxation_and_ground_state": ["The learned potential PET-MAD, first guess at the structure, which DFT may not use (10 atoms): 9 s on 4 vCPUs (Intel Xeon).", "r²SCAN single point, 5 runs (10 atoms): from 12 s (160 k-points, light settings) to 39 s (384 k-points) on 4 vCPUs (Intel Xeon), summing to 1.9 min.", "r²SCAN relaxation, 2 runs (10 atoms, 4 steps): 7 s (384 k-points) and 13 s (180 k-points) on 16 vCPUs.", "r²SCAN single point with band energies (10 atoms, 180 k-points, bands at 191 k-points): 6 s on 16 vCPUs (AMD EPYC).", "r²SCAN single point with density of states (10 atoms, 5×5×5 k-mesh, 10×10×10 k-mesh for the density of states): 5 s on 16 vCPUs (AMD EPYC).", "r²SCAN+SOC single point with density of states (10 atoms, 5×5×5 k-mesh, 10×10×10 k-mesh for the density of states): 15 s on 16 vCPUs (AMD EPYC).", "Together these used 20 vCPU-minutes."]}}